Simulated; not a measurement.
{"film": "amorphous In–Ga oxide (In:Ga = 1:2)", "defect": "one added H", "method": "Plane-wave PAW DFT in VASP 6.6.1, with the potentials In_d, Ga_d_GW, Zn, O and H, at 450 eV, in a periodic amorphous cell of about 72 metal atoms, made self-consistent at the one k-point (¼, ¼, ¼). Each run begins with a rough one in PBEsol, which in a charged cell gives a BRMIX warning, as it starts from neutral atoms. Every run is a single point at a structure that r²SCAN relaxed in our DFT code, in a cell that a learned potential had quenched. A defect's structure is a minimum from a search about one site. It needn't be the lowest there, nor its charge the stable one. The cell has one defect for about 100 O, and a uniform background cancels any charge. Its O are matched to the perfect film's by the least movement, which also names any vacant site, and a distance from the defect is from the nearest of that site and its H. r²SCAN and LAK are meta-GGAs, and HSE06 is a screened hybrid. A quadrupole coupling, as NMR sees it, is C_Q = eQV_zz/h, where V_zz is the largest principal value in size of the electric field gradient at the nucleus, with the atoms at rest and no spin. η is that tensor's asymmetry, from 0 to 1, and near 1 the sign of C_Q means little. Q is 2.85783 for ²H, −25.58 for ¹⁷O, 772 for ¹¹⁵In, 107 for ⁷¹Ga and 122 for ⁶⁷Zn, in mb (Pyykkö, Mol. Phys. 116, 1328, 2018), the last good to 8%. The cores are frozen, so their polarisation is left out. The atoms described are any H, any hydroxyl's O, the nearest metal to any H on metal and, where electrons are trapped, the nearby metal or pair of metals whose spheres gain most s electrons in r²SCAN. Beside an H, those must also match the metals that hold the electrons in our DFT code. If that leaves no O or no metal, the most changed one is added, which is that within 4 Å whose 1s level the defect moves most, up or down. In, Ga and Zn count as bonded to O within 2.65, 2.35 and 2.5 Å, and to H within 2.45, 2.2 and 2.25, and H to O within 1.3.", "film's_making": "The film is modelled by 8 cubic, periodic and stoichiometric cells of 180 atoms, with no surface and no hydrogen of their own. A learned potential cooled each from a melt, at 10 K/ps from 1,900 to 700 K, at no pressure. r²SCAN relaxed the cells to zero pressure, though a cube keeps a shear stress of about 1 GPa, and aged them: it put a vacancy (neutral, and +2) or a proton at each O, or a hydride beside each metal atom, relaxed, undid that and relaxed again, and kept any form that was over 0.04 eV lower with no O–O or metal–metal bond. A wider search can still find lower ones. A sputtered or ALD film isn't made so, and its structure may differ.", "known_errors": "Against PySCF's r²SCAN with all electrons in 11 small molecules, the gradients at In, Ga and Zn were on average 10 to 12% too small with the usual potentials, and 2 to 4% with semicore ones, which free the next s and p shells. With either they were about 4% too small at O, and 3% too large at H. In four cells of amorphous InGaZnO₄, semicore potentials raised In's by 10%, Ga's by 9% and Zn's by 4%. No value here is corrected for that. In five defects' cells with the usual potentials, a cutoff of 600 eV or four k-points moved an element's in r²SCAN by under 1% on average. No larger cell was tried, and no second code has repeated a film.", "lab_check": "Against seven measured couplings of Zn, Ga and O in crystalline oxides and hydroxides, r²SCAN's median miss was 20%, which misses our bar of 15%, LAK's 20% and HSE06's 18%. r²SCAN's were 20 to 26% too small at three Ga, 43% at the one Zn, and up to 17% too large at three O. With semicore potentials, which we tried afterwards, its median miss was 18%. We found none at In or H, or in a film.", "series": "Quadrupole couplings: added H atoms in amorphous In–Ga oxide (In:Ga = 1:2)", "cell": {"name": "cell 1, site 165", "atoms_with_no_defect": "In24 Ga48 O108", "side_Å": 13.02, "film's_density_g/cm³": 5.82}, "charge": "−1", "hydrogen_is": "a hydroxyl", "atoms_within_4_Å_of_the_defect_or_described_below,_by_their_numbers_in_this_cell,_xyz_in_Å": "H 180: 0.00 0.00 0.00; O 142: 0.04 -0.95 0.23; O 119: -0.41 1.65 -0.43; Ga 26: -2.05 1.00 -1.06; In 17: 2.07 -1.38 0.57; Ga 60: -0.27 2.27 1.36; In 19: -1.76 -1.74 1.11; O 149: -2.78 -0.14 0.17; O 109: 0.26 0.89 2.64; O 150: -0.56 -0.24 -3.17; O 106: 2.22 -2.09 -1.70; In 20: 3.13 1.55 0.58; O 84: -1.91 1.95 2.30; O 173: -1.34 -3.40 -0.13; O 165: 1.96 -1.46 2.74; O 113: 1.46 3.15 1.29; Ga 59: 1.83 0.33 3.35; Ga 40: -1.40 0.59 3.52; In 3: 1.11 -1.45 -3.41; O 85: -2.42 -0.86 2.95; Ga 37: -1.09 3.61 -1.07; O 129: 1.64 -3.56 0.44; O 100: -0.58 -3.11 2.40; O 136: -2.87 2.70 -0.62", "about_this_form": ["Its H is bonded as at charge +1, and metals nearby trap the two further electrons. Except in Ga-rich films with no In, such forms nearly always lie over their site's form at +1 in HSE06, even with the Fermi level at the conduction edge.", "The film doesn't go back once this defect is undone, so its changes include a lasting rearrangement."], "nuclei": [{"nucleus": "²H of atom 180", "is": "a hydroxyl's H", "neighbours_(and_how_many_O_each_metal_has)": "nearest O at 0.979 and 1.76 Å; its O has In at 2.10 Å (5 O), In at 2.15 Å (6 O)", "C_Q_MHz": {"r²SCAN": 0.242, "LAK": 0.241, "HSE06": 0.243}, "η": {"r²SCAN": 0.1, "LAK": 0.11, "HSE06": 0.1}}, {"nucleus": "¹⁷O of atom 142", "is": "a hydroxyl's O", "neighbours_(and_how_many_O_each_metal_has)": "In at 2.10 Å (5 O), In at 2.15 Å (6 O); H at 0.979 Å", "from_the_defect_Å": 0.98, "in_the_perfect_film": "Ga at 1.94 Å (5 O), In at 2.12 Å (6 O), In at 2.13 Å (6 O)", "moved_from_there_Å": 0.6, "in_the_perfect_film_in_r²SCAN": {"C_Q_MHz": 5.14, "η": 0.73}, "C_Q_MHz": {"r²SCAN": 6.58, "LAK": 6.28, "HSE06": 6.79}, "η": {"r²SCAN": 0.59, "LAK": 0.73, "HSE06": 0.55}}, {"nucleus": "¹¹⁵In of atom 20", "is": "a metal with a share of the trapped electrons", "neighbours": "O at 2.32, 2.33, 2.38, 2.43 and 2.61 Å; nearest metal In at 3.11 Å", "from_the_defect_Å": 3.54, "in_the_perfect_film": "O at 2.08, 2.17, 2.18, 2.25, 2.27 and 2.36 Å; nearest metal Ga at 3.17 Å", "moved_from_there_Å": 0.51, "s_electrons_gained_in_r²SCAN": 0.23, "in_the_perfect_film_in_r²SCAN": {"C_Q_MHz": -222, "η": 0.92}, "C_Q_MHz": {"r²SCAN": -218, "LAK": -229, "HSE06": -230}, "η": {"r²SCAN": 0.92, "LAK": 0.84, "HSE06": 0.92}}, {"nucleus": "¹¹⁵In of atom 17", "is": "a metal with a share of the trapped electrons", "neighbours": "O at 2.10, 2.17, 2.18, 2.23 and 2.38 Å; nearest metal Ga at 3.06 Å", "from_the_defect_Å": 2.55, "in_the_perfect_film": "O at 2.12, 2.14, 2.15, 2.17, 2.27 and 2.28 Å; nearest metal Ga at 3.12 Å", "moved_from_there_Å": 0.47, "s_electrons_gained_in_r²SCAN": 0.06, "in_the_perfect_film_in_r²SCAN": {"C_Q_MHz": 156, "η": 0.5}, "C_Q_MHz": {"r²SCAN": -149, "LAK": -139, "HSE06": -156}, "η": {"r²SCAN": 0.68, "LAK": 0.86, "HSE06": 0.7}}], "other_atoms_within_4_Å": {"columns": "the atom (and its neighbours), its distance from the defect in Å, C_Q in MHz in the perfect film in r²SCAN, the same here in r²SCAN, LAK and HSE06, and η here in r²SCAN", "rows": ["O 119 (Ga3) 1.76 3.96 -3.92 -3.74 -4.06 0.69", "Ga 26 (4 O, was 5 O) 2.51 13.4 25.4 25.6 26.4 0.83", "Ga 60 (5 O) 2.66 -16.4 12.7 12.7 13.2 0.80", "In 19 (6 O) 2.72 155 -174 -172 -182 0.88", "O 149 (InGa2) 2.79 -4.42 5.38 4.95 5.64 0.56", "O 109 (Ga3, was In2Ga2) 2.80 1.72 4.93 4.64 5.09 0.31", "O 150 (In3, was In3Ga) 3.22 -1.73 3.29 2.97 3.56 0.32", "O 106 (In2Ga2) 3.49 -1.61 -2.10 -2.03 -2.16 0.86", "O 84 (InGa2, was Ga3) 3.57 6.12 5.10 4.68 5.36 0.40", "O 173 (In2Ga) 3.65 4.61 4.35 3.97 4.62 0.69", "O 165 (InGa2) 3.67 4.37 4.56 4.31 4.71 0.73", "O 113 (In2Ga2) 3.70 2.77 3.01 3.01 2.98 0.47", "Ga 59 (4 O, was 5 O) 3.83 23.8 32.7 32.6 33.3 0.78", "Ga 40 (5 O, was 4 O) 3.83 -11.4 11.3 11.5 11.6 0.20", "In 3 (5 O) 3.87 148 -161 -158 -170 0.72", "O 85 (In2Ga) 3.91 6.50 6.88 6.45 7.11 0.28", "Ga 37 (6 O, was 5 O) 3.92 14.0 16.4 16.6 17.0 0.50", "O 129 (InGa3) 3.95 -1.60 1.60 1.55 1.66 0.91", "O 100 (In2Ga2, was In2Ga) 3.97 4.16 3.48 3.26 3.65 0.61", "O 136 (In2Ga2, was In2Ga) 3.99 5.22 2.53 2.39 2.67 0.22"]}, "run_times": ["r²SCAN ground state, with core levels and field gradients, in VASP, 2 runs (180 to 181 atoms): 533 to 620 s each on 16 vCPUs (AMD EPYC, Intel Xeon).", "LAK ground state, with core levels and field gradients, in VASP (181 atoms): 882 s on 16 vCPUs (AMD EPYC).", "HSE06 ground state, with core levels and field gradients, in VASP (181 atoms): 2,973 s on 16 vCPUs (Intel Xeon)."]}